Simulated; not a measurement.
{"formula": "TiS2", "space_group": "P-3m1", "property": "point defect", "of": {"defect": "N on S's site"}, "method": {"name": "HSE06 supercell at one k-point, with the atoms held where r²SCAN+rVV10 left them after a search in PBEsol, and corrected for its size", "program": "VASP 6.6.1, with our DFT code for the band gap and the permittivities, and pydefect 0.10.1 for the correction", "known_error": "Only two deep acceptors' levels were checked, which were 0.06 and 0.13 eV deeper than measured."}, "notes": ["Charges from +1 to −1 were calculated, in a supercell of 54 atoms whose images lie 10.2 Å apart. There, at one mean-value k-point, away from Γ, VASP relaxed eight defect structures with PBEsol, and then, with r²SCAN+rVV10, the best at each charge that the defect held. A relaxation stops, often at its first step in the second functional, once it is predicted to gain under 4 meV more in the first or 8 meV in the second, and that gain is counted. One that runs out of steps may have up to 50 meV left. The size correction (after Kumagai and Oba) uses a static permittivity of 9 to 163 by axis.", "Only the nearest neighbours are listed, so longer bonds may be left out.", "A shallow level's depth isn't the hybrid's own, since the model takes its mass and permittivity from the study in r²SCAN."], "caution": "Some of these results are doubtful; see the notes after them.", "structure": {"cell": {"a": 3.411, "c": 5.74}, "sites": [["Ti", "1a", 0, 0, 0], ["S", "2d", "1/3", "2/3", 0.2448]], "relaxed_in": "r²SCAN+rVV10", "starting_structure": "a measured one from the Crystallography Open Database"}, "values": {"host_band_gap_eV": 0.62, "stable_charges": [0, -1], "transition_levels": [{"charges": "0/-1", "above_valence_band_eV": 0.0, "below_conduction_band_eV": 0.62, "kind": "shallow acceptor"}]}, "ground_state": {"method": "r²SCAN+rVV10", "program": "our DFT code", "energy_above_hull_meV_per_atom": 0, "magnetic_order": "none"}, "notes_on_the_results": {"notes": ["VASP then ran HSE06 on two of the defect's structures and on the perfect cell, with the atoms held. Those are the states that were stable in r²SCAN or might become so, and the hybrid hasn't tested any other charge. The valence-band top is the perfect cell's highest level, moved by r²SCAN's step from its k-point to the true top, and the gap of 0.6 eV is HSE06's by our DFT code.", "As the Fermi level rises through the gap, the defect's charge goes from 0 to −1. (0/−1) is shallow: no deeper state of its hole was found, and a hydrogen-like model with a calculated band mass of 0.27 free-electron masses binds it by under 0.01 eV. No positive state was found to be stable in the gap.", "Counting from the valence-band top, the study from r²SCAN+rVV10's energies, in the same gap, has (0/−1) shallow, under 0.01 eV from the valence-band top by a hydrogen-like model.", "At a charge of −1, it has 3 Ti at 1.92 Å, where S had 3 Ti at 2.42 Å, and lies 0.6 Å off the site.", "In HSE06 some of the charge is in a band at a charge of 0, so that state is left out.", "These further numbers aren't settled. A state at a charge of 0 isn't counted, since some of the charge is in a band. If it is counted, then by HSE06's own states, at 0 and −1, (0/−1) lies 0.27 eV inside the valence band. The energy of so spread a hole depends on the cell. At its one k-point, the perfect crystal's highest filled level lies 0.41 eV below the valence-band top, and the hole gains up to 0.13 eV by exchange with itself.", "The remaining notes are on the crystal's structure and ground state.", "In r²SCAN+rVV10, a gap as narrow as this crystal's is often half the real one, or less."]}, "run_times": {"this_property": ["Our DFT code, r²SCAN single point, 2 runs (3 atoms): 4 s (196 k-points) and 5 s (847 k-points) on 4 vCPUs (AMD EPYC).", "Our DFT code, r²SCAN single point with band energies, 4 runs (3 atoms): from 4 s (450 k-points, bands at 6 k-points) to 6 s (450 k-points, bands at 232 k-points) on 4 vCPUs (AMD EPYC), summing to 20 s.", "Our DFT code, HSE06 single point with band energies (3 atoms, 288 k-points, bands at 3 k-points): 19 s on 16 vCPUs (AMD EPYC).", "Our DFT code, HSE06 single point (3 atoms, 288 k-points): 8 s on 16 vCPUs (AMD EPYC).", "Our DFT code, r²SCAN DFPT Γ-point phonons, permittivity and Born charges with their ground state (3 atoms, 847 k-points, 1,372-point k-mesh for the density and further k-points of its own for the field's response): 27 s on 16 vCPUs (AMD EPYC).", "pydefect, finite-size charge corrections, 8 runs: 2 to 4 s each on 4 vCPUs (AMD EPYC), summing to 23 s.", "Its runs, timed or not, include those on the perfect crystal, and the semilocal search for the defect's structures."]}}